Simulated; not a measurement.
{"material": "amorphous SiO₂/largely crystalline HfO₂ with an oxide layer of 75% Ho and 25% Ba", "family": "dipole layers between amorphous silica and largely crystalline hafnia", "design": {"dopant": "Ba", "codopant": "Ho", "share": 75}, "added_cations_1e14_per_cm2": {"Ba": 1.81, "Ho": 5.44}, "method": "Learned potentials made this structure. NEP89 quenched the two films, and PET-MAD relaxed them, and then, with every mass set to 25 u, melted the middle of the stack at 5000 K, held it at 3200 K for 4.5 ps, cooled it to 1400 K in 9 ps and then to 100 K, and relaxed it. r²SCAN in our DFT code at 500 eV (PAW, Γ point, dipole correction) then relaxed it for up to 12 steps, towards 0.12 eV/Å. Atoms tagged 0 stayed where the potentials put them, and those tagged 2 moved as one body. The undoped stacks' and crystalline oxides' values were calculated beforehand in our DFT code, with the same PAW files. A threshold shift is the vacuum step of a blank, which is the same stack with a layer of HfO₂, less this stack's. The learned potential is poor for open 4f shells, so it melted Y in place of Ho, and only the DFT relaxation tells the two apart. There Ho is trivalent, with its 4f electrons held in the core, so their levels are left out of the gap.", "check_against_measurements": "This method missed its check: for six elements, differences between mean shifts were 0.32 V off, where 0.25 was allowed and predicting no change gives 0.44. That supports a large change's direction, and not its size. The other quantities are unchecked. No measured shift was compared for Ba. No measured shift was compared for Ho.", "limits": "There is no silicon channel, gate metal or fixed charge, and the layer was put at the interface by hand. The potentials have no explicit long-range electrostatics. PET-MAD's energies favour large dipoles more than r²SCAN's do, so it probably exaggerates differences between layers. The slab's free faces can set its gap. The melt's height is fixed by an assumed volume for each oxide, which the added thickness mostly repeats.", "note": "This is one small glass. Its step scatters from glass to glass by 0.6 to 1.2 V, depending on the layer, so only the mean of many is a prediction. A state's shares are as our DFT code divides it among the atoms, and another division would give other shares.", "caution": "Some of these results are doubtful; see the notes after them.", "zero_of_the_shifts": "The blank only adds HfO₂ to HfO₂, which should shift nothing, yet its vacuum step lies 0.26 ± 0.05 V from that of the stack with no layer, for an unknown cause. So the zero of these shifts is unsure by about that much, and those from the blank were mostly more negative than the measured ones.", "threshold_shift_of_all_cells_V": {"mean": -0.553, "standard_error": 0.078, "cells": 128, "mean_from_the_stack_with_no_layer": -0.289}, "r2SCAN": {"vacuum_step_hafnia_less_silica_eV": 0.277, "slab_gap_eV": 3.867, "highest_filled_state_shares": {"O": 0.95, "Si": 0.0, "Hf": 0.05, "Ho": 0.0, "Ba": 0.0}, "lowest_empty_state_shares": {"O": 0.68, "Si": 0.26, "Hf": 0.02, "Ho": 0.03, "Ba": 0.01}, "threshold_shift_V": -1.666, "largest_force_left_eV_per_angstrom": 0.115, "dopants": {"Ba": {"effective_coordination_number": 6.02, "oxygen_bond_angstrom": 2.734, "share_of_its_oxygens_on_Si": 0.58, "share_of_its_oxygens_on_Hf": 0.67}, "Ho": {"effective_coordination_number": 5.53, "oxygen_bond_angstrom": 2.285, "share_of_its_oxygens_on_Si": 0.45, "share_of_its_oxygens_on_Hf": 0.66}}, "Si_O_Si_bridges": 40, "oxygens_on_one_Si": 16, "O_O_bonds": 0}, "structure_from_the_learned_potentials": {"cell_angstrom": [10.5, 10.5, 29.0], "elements": "O O O Si O O Si Si O O O O O O Si O O Si Si O O O Si O O Si Si Si Si O O O Si Si O O O O O O O O O Si O Si O O O O O O Si Si Si O Si O Si O Si O O Si O Si Si O O O O O O O Hf O O O Hf O O O Hf O O O O Hf Hf Hf O Hf Hf Hf O Hf Hf O Hf O Hf Hf O O O Hf Hf O O O O O Hf O O O Hf O O O Hf Hf O Hf O Hf Hf O O O O O O O O O Hf O O O O O O O Ho O O Ho O O Ho Ba Ba O Ho O Ho O O O O Ho O", "tags": "0010101110110011100001100000111101010111100011001100110001111111000011002121222112111212221121211121112122122111121222122221211111122211222212121111111111111111111", "positions_angstrom": [[1.993, 1.491, 8.729], [4.124, 2.274, 7.332], [0.555, 7.875, 10.112], [9.264, 4.665, 5.808], [8.91, 9.207, 10.173], [5.684, 2.677, 5.301], [4.479, 9.014, 9.076], [2.892, 5.044, 10.221], [7.993, 1.004, 10.025], [8.797, 4.752, 7.363], [6.702, 7.129, 10.561], [0.017, 3.998, 13.008], [2.145, 7.383, 7.792], [10.11, 0.345, 8.485], [7.729, 2.373, 10.822], [5.63, 7.621, 12.758], [3.368, 3.627, 9.547], [0.971, 0.713, 7.722], [4.201, 2.12, 5.726], [4.209, 0.537, 5.364], [8.827, 8.846, 5.818], [5.583, 8.872, 15.257], [8.678, 10.398, 9.089], [0.707, 1.694, 6.439], [6.186, 9.282, 5.797], [2.077, 8.446, 6.56], [9.853, 7.606, 6.128], [4.667, 9.713, 6.185], [6.076, 7.639, 14.342], [1.872, 9.048, 15.88], [6.16, 2.518, 11.102], [6.974, 9.723, 12.264], [0.854, 7.152, 8.757], [9.072, 3.526, 13.487], [7.365, 2.613, 7.432], [2.671, 4.685, 11.774], [4.688, 10.034, 7.774], [3.01, 9.146, 9.822], [2.968, 9.452, 12.646], [1.616, 5.76, 9.48], [4.97, 2.151, 16.283], [10.065, 7.369, 7.754], [2.804, 2.816, 5.154], [7.881, 3.848, 8.349], [5.416, 9.395, 10.415], [4.516, 1.744, 14.8], [1.689, 9.894, 7.164], [1.978, 3.761, 7.43], [3.518, 0.45, 14.984], [6.628, 5.074, 8.764], [3.549, 8.567, 5.884], [7.71, 10.076, 7.821], [2.449, 9.956, 11.21], [9.328, 7.998, 13.943], [2.926, 2.761, 8.299], [8.186, 3.61, 5.135], [1.425, 3.113, 6.045], [5.1, 7.566, 8.574], [6.318, 8.455, 11.496], [5.539, 6.233, 14.929], [5.762, 6.309, 9.44], [5.807, 1.265, 13.879], [8.41, 3.476, 9.813], [10.152, 8.723, 11.112], [9.304, 6.249, 5.391], [7.235, 2.443, 5.809], [7.643, 9.903, 6.21], [7.726, 0.898, 5.519], [8.453, 2.436, 12.3], [9.088, 2.409, 14.707], [0.268, 4.088, 5.475], [0.856, 7.983, 5.576], [8.325, 4.838, 23.812], [2.881, 10.06, 18.157], [1.781, 3.085, 23.436], [3.862, 2.854, 13.781], [8.323, 1.339, 23.808], [0.309, 10.087, 22.051], [9.696, 8.336, 22.338], [1.238, 7.616, 18.241], [5.391, 10.111, 17.613], [0.307, 3.088, 22.049], [3.864, 9.418, 16.372], [3.185, 5.192, 17.468], [7.509, 0.597, 16.101], [3.032, 10.093, 21.853], [4.117, 8.302, 20.144], [1.781, 10.086, 23.439], [1.782, 6.585, 23.432], [7.032, 6.586, 23.44], [2.458, 5.369, 14.571], [0.054, 2.434, 16.269], [4.448, 8.338, 22.335], [1.977, 3.877, 13.516], [3.076, 8.338, 23.805], [0.808, 10.03, 17.471], [7.071, 6.513, 19.341], [8.72, 3.032, 17.547], [7.028, 3.086, 23.437], [1.812, 5.624, 19.744], [8.55, 3.166, 19.686], [6.808, 2.082, 17.193], [0.633, 1.337, 23.865], [0.14, 4.513, 16.371], [3.076, 4.836, 23.803], [9.695, 1.336, 22.337], [5.077, 5.646, 16.893], [5.884, 8.34, 23.865], [5.557, 3.085, 22.047], [6.807, 6.834, 17.271], [0.925, 1.552, 17.89], [9.35, 9.692, 17.985], [4.478, 10.12, 19.402], [3.034, 6.588, 21.849], [7.227, 1.334, 19.02], [5.56, 6.588, 22.05], [4.443, 1.336, 22.337], [0.634, 4.839, 23.863], [8.957, 6.331, 18.377], [8.283, 10.087, 21.854], [7.031, 10.086, 23.437], [9.693, 4.837, 22.338], [8.326, 8.336, 23.811], [8.52, 10.117, 19.759], [0.635, 8.334, 23.863], [0.025, 6.594, 19.615], [3.164, 6.837, 18.982], [3.89, 7.532, 17.059], [9.72, 8.378, 20.27], [4.329, 1.357, 20.189], [6.477, 4.169, 16.796], [8.282, 6.586, 21.855], [0.31, 6.586, 22.043], [5.883, 4.836, 23.862], [7.029, 8.74, 19.328], [7.159, 4.558, 19.701], [4.446, 4.836, 22.333], [5.882, 1.336, 23.863], [3.029, 3.082, 21.85], [3.074, 1.338, 23.813], [5.098, 6.026, 19.006], [8.279, 3.09, 21.853], [9.614, 9.597, 13.969], [5.562, 10.088, 22.044], [8.468, 5.201, 16.342], [0.746, 9.925, 11.472], [9.84, 4.657, 20.208], [7.249, 9.048, 17.036], [10.078, 7.065, 15.019], [3.045, 0.952, 11.113], [1.453, 6.345, 16.129], [5.488, 4.72, 12.724], [2.431, 3.092, 19.286], [9.534, 1.355, 20.236], [5.029, 0.787, 11.86], [1.379, 2.291, 14.717], [1.422, 10.474, 14.178], [9.614, 7.761, 12.315], [8.039, 4.65, 13.974], [7.725, 7.808, 14.423], [4.414, 5.788, 10.237], [7.948, 0.568, 13.98], [0.074, 0.389, 15.88]]}, "structure_after_r2SCAN": {"cell_angstrom": [10.5, 10.5, 29.0], "elements": "O O O Si O O Si Si O O O O O O Si O O Si Si O O O Si O O Si Si Si Si O O O Si Si O O O O O O O O O Si O Si O O O O O O Si Si Si O Si O Si O Si O O Si O Si Si O O O O O O O Hf O O O Hf O O O Hf O O O O Hf Hf Hf O Hf Hf Hf O Hf Hf O Hf O Hf Hf O O O Hf Hf O O O O O Hf O O O Hf O O O Hf Hf O Hf O Hf Hf O O O O O O O O O Hf O O O O O O O Ho O O Ho O O Ho Ba Ba O Ho O Ho O O O O Ho O", "tags": "0010101110110011100001100000111101010111100011001100110001111111000011002121222112111212221121211121112122122111121222122221211111122211222212121111111111111111111", "positions_angstrom": [[1.993, 1.491, 8.729], [4.124, 2.274, 7.332], [0.575, 7.874, 10.101], [9.264, 4.665, 5.808], [8.897, 9.19, 10.115], [5.684, 2.677, 5.301], [4.517, 8.989, 9.049], [2.93, 5.075, 10.161], [7.992, 1.028, 9.988], [8.797, 4.752, 7.363], [6.763, 7.155, 10.461], [0.13, 4.084, 12.886], [2.145, 7.383, 7.792], [10.11, 0.345, 8.485], [7.831, 2.432, 10.757], [5.699, 7.741, 12.626], [3.396, 3.628, 9.53], [0.971, 0.713, 7.722], [4.201, 2.12, 5.726], [4.209, 0.537, 5.364], [8.827, 8.846, 5.818], [5.636, 8.965, 15.109], [8.68, 10.406, 9.076], [0.707, 1.694, 6.439], [6.186, 9.282, 5.797], [2.077, 8.446, 6.56], [9.853, 7.606, 6.128], [4.667, 9.713, 6.185], [6.16, 7.751, 14.202], [1.901, 9.154, 15.678], [6.263, 2.654, 10.981], [7.077, 9.808, 12.125], [0.854, 7.152, 8.757], [9.169, 3.64, 13.333], [7.365, 2.613, 7.432], [2.761, 4.741, 11.707], [4.688, 10.034, 7.774], [3.07, 9.07, 9.813], [2.586, 9.019, 12.637], [1.619, 5.75, 9.441], [5.071, 2.11, 16.122], [10.065, 7.369, 7.754], [2.804, 2.816, 5.154], [7.881, 3.848, 8.349], [5.504, 9.428, 10.311], [4.632, 1.764, 14.615], [1.689, 9.894, 7.164], [1.978, 3.761, 7.43], [3.637, 0.457, 14.711], [6.653, 5.055, 8.741], [3.549, 8.567, 5.884], [7.71, 10.076, 7.821], [2.451, 9.77, 11.24], [9.397, 8.06, 13.819], [2.926, 2.761, 8.299], [8.186, 3.61, 5.135], [1.425, 3.113, 6.045], [5.159, 7.575, 8.485], [6.437, 8.517, 11.378], [5.655, 6.324, 14.735], [5.806, 6.327, 9.374], [5.949, 1.325, 13.696], [8.546, 3.495, 9.748], [10.166, 8.765, 11.059], [9.304, 6.249, 5.391], [7.235, 2.443, 5.809], [7.643, 9.903, 6.21], [7.726, 0.898, 5.519], [8.579, 2.482, 12.196], [9.13, 2.552, 14.572], [0.268, 4.088, 5.475], [0.856, 7.983, 5.576], [8.647, 4.896, 23.502], [2.822, 10.155, 17.943], [2.102, 3.143, 23.126], [3.989, 2.932, 13.666], [8.644, 1.396, 23.498], [0.631, 10.144, 21.741], [10.017, 8.393, 22.027], [1.394, 7.582, 17.963], [5.381, 10.036, 17.541], [0.629, 3.145, 21.739], [3.909, 9.47, 16.204], [3.315, 5.217, 17.276], [7.56, 0.632, 15.93], [3.354, 10.151, 21.543], [4.344, 8.32, 19.862], [2.103, 10.144, 23.128], [2.103, 6.642, 23.122], [7.354, 6.643, 23.13], [2.669, 5.46, 14.44], [0.157, 2.564, 16.058], [4.769, 8.396, 22.025], [2.094, 3.96, 13.446], [3.397, 8.396, 23.494], [0.806, 10.146, 17.199], [7.226, 6.547, 19.097], [8.855, 3.143, 17.279], [7.35, 3.143, 23.127], [1.977, 5.676, 19.551], [8.771, 3.221, 19.416], [6.946, 2.172, 16.985], [0.954, 1.395, 23.554], [0.286, 4.635, 16.119], [3.397, 4.893, 23.493], [10.017, 1.394, 22.027], [5.186, 5.678, 16.661], [6.206, 8.397, 23.555], [5.879, 3.143, 21.737], [6.921, 6.877, 17.037], [0.992, 1.653, 17.635], [9.392, 9.718, 17.672], [4.311, 10.209, 19.243], [3.356, 6.645, 21.539], [7.441, 1.362, 18.754], [5.882, 6.645, 21.74], [4.764, 1.393, 22.027], [0.956, 4.896, 23.552], [9.096, 6.367, 18.116], [8.605, 10.144, 21.544], [7.352, 10.144, 23.127], [10.015, 4.894, 22.027], [8.647, 8.394, 23.5], [8.68, 10.184, 19.484], [0.956, 8.391, 23.553], [0.189, 6.652, 19.32], [3.333, 6.833, 18.765], [3.934, 7.563, 16.789], [10.012, 8.475, 19.961], [4.57, 1.48, 19.908], [6.593, 4.221, 16.496], [8.604, 6.644, 21.544], [0.632, 6.643, 21.733], [6.205, 4.894, 23.552], [7.286, 8.692, 19.122], [7.358, 4.58, 19.462], [4.768, 4.894, 22.023], [6.203, 1.393, 23.553], [3.35, 3.139, 21.54], [3.396, 1.395, 23.502], [5.255, 6.02, 18.761], [8.601, 3.147, 21.543], [9.741, 9.646, 13.748], [5.883, 10.145, 21.734], [8.607, 5.309, 16.127], [0.736, 10.014, 11.258], [10.087, 4.666, 19.89], [7.26, 9.096, 16.901], [10.128, 7.125, 14.898], [3.186, 0.709, 11.361], [1.584, 6.479, 15.916], [5.556, 4.81, 12.64], [2.51, 3.184, 19.084], [9.78, 1.392, 19.932], [5.273, 0.861, 11.694], [1.492, 2.328, 14.526], [1.497, 10.535, 13.998], [9.61, 7.747, 12.204], [8.14, 4.792, 13.75], [7.796, 7.964, 14.305], [4.44, 5.825, 10.129], [8.125, 0.651, 13.898], [0.057, 0.518, 15.623]]}, "notes_on_the_results": {"known_limit": "Where our DFT code holds a lanthanide's 4f shell in the core, it uses pslibrary's PAW files with an added f projector. That projector was set by agreement with VASP, so a repeat in VASP isn't wholly independent. "}, "run_times": ["melt and quench of 2 cells with the learned potential PET-MAD, 64 runs (163 atoms): 2,783 to 5,676 s each on 4 vCPUs (AMD EPYC, Intel Xeon).", "r²SCAN relaxation in our DFT code, 128 runs (163 atoms): 131 to 1,271 s each on 16 vCPUs (AMD EPYC, Intel Xeon).", "HSE06 single point in our DFT code, 4 runs (163 atoms): 660 to 1,453 s each on 16 vCPUs (Intel Xeon)."]}